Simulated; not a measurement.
{"formula": "Cu2CrSe4", "space_group": "I-42m", "property": "electronic permittivity and Born charges", "method": {"name": "HSE06 perturbation theory, with the ions held, on the structure from r²SCAN+rVV10", "program": "dft", "known_error": "In our tests of HSE06 on 19 crystals without moments, the electronic permittivity was typically 2% from the measured one, and at worst 35% too low."}, "notes": ["The indices and the reflectance, at normal incidence, hold well below the gap and above the vibrations, and the polarisability is by Clausius and Mossotti's relation. A single permittivity is a mean over directions, and the single index and the reflectance follow from the mean electronic permittivity. The principal indices are listed lowest first, and the birefringence is their spread.", "Tensors have x along a and y in the plane of a and b, and a Born tensor is that of the atom at its site's listed position, with a row for each direction of the field.", "The structure's stability wasn't tested in HSE06.", "The remaining notes are on the crystal's structure and ground state.", "r²SCAN+rVV10 puts Cu's and Ag's filled d levels too high, so such a compound's gap is typically 0.6 to 1.1 eV too narrow, and can close."], "caution": "Some of these results are doubtful; see the notes after them.", "values": {"electronic_permittivity": 8.92, "refractive_index": 2.99, "principal_refractive_indices": [2.779, 3.085, 3.085], "birefringence": 0.306, "reflectance_below_the_gap": 0.248, "electronic_polarisability_Å3_per_formula_unit": 26.4, "electronic_permittivity_tensor": [[9.52, 0, 0], [0, 9.52, 0], [0, 0, 7.72]], "born_charges_e": [{"site": "Cu", "mean": 0.0, "tensor": [[0.17, 0, 0], [0, -0.28, 0], [0, 0, 0.12]]}, {"site": "Cr", "mean": 1.78, "tensor": [[1.97, 0, 0], [0, 1.97, 0], [0, 0, 1.4]]}, {"site": "Se", "mean": -0.45, "tensor": [[-0.47, -0.73, -1.15], [-0.73, -0.47, -1.15], [-0.57, -0.57, -0.41]]}]}, "structure": {"cell": {"a": 5.379, "c": 10.548}, "sites": [["Cu", "4c", 0, 0.5, 0], ["Cr", "2a", 0, 0, 0], ["Se", "8i", 0.2344, 0.2344, 0.132]], "relaxed_in": "r²SCAN+rVV10", "starting_structure": "a guess, made by putting other elements into another crystal's structure, and relaxing or resizing it with learned potentials"}, "ground_state": {"method": "r²SCAN+rVV10", "program": "dft", "energy_above_hull_meV_per_atom": 144, "magnetic_order": "none"}, "notes_on_the_results": {"notes": ["Where the gap without exact exchange is narrow or closed, as it is here, HSE06's electronic permittivity can be far off."]}, "run_times": {"this_property": ["HSE06 single point (7 atoms, 75 k-points): 27 s on 16 vCPUs (Intel Xeon).", "HSE06 DFPT permittivity and Born charges with their ground state (7 atoms, 75 k-points, further k-points of its own for the field's response): 2.0 min on 16 vCPUs (Intel Xeon).", "Together these used 40 vCPU-minutes."]}}